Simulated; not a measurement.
{"formula": "Li2TlF5", "space_group": "Cmcm", "property": "electric field gradients and quadrupole couplings", "method": {"name": "r²SCAN", "program": "dft", "known_error": "In our tests on 74 crystals, 83 quadrupole couplings of various elements lay typically 10% from the measured ones, and within 25% four times in five, though small ones can be far off."}, "notes": ["The gradients are for atoms at rest. Vzz is the tensor's principal value of largest size. A coupling is the size of eQVzz/h, for the isotope's tabulated quadrupole moment Q (Stone, IAEA, INDC(NDS)-0833, 2021). A site's number counts its element's sites in the structure's order.", "Spin–orbit coupling is left out, which can move the gradients at and beside Tl. In our tests it moved some heavy elements' by next to nothing, and Bi's in Bi₂Se₃ by over half.", "We haven't compared a gradient at Tl with measurement, so the known error doesn't cover it.", "The remaining notes are on the crystal's structure and ground state.", "The gap of a halide in r²SCAN is typically 25 to 35% too narrow, by our tests."], "structure": {"cell": {"a": 4.079, "b": 10, "c": 10.49}, "sites": [["Li", "8f", 0, 0.1344, 0.0499], ["Tl", "4c", 0, 0.8012, 0.25], ["F", "4c", 0, 0.218, 0.25], ["F", "8f", 0, 0.0435, 0.6129], ["F", "8f", 0, 0.3094, 0.5718]], "relaxed_in": "r²SCAN", "starting_structure": "a calculated one from the Alexandria database"}, "values": {"sites": {"Li": {"Vzz_1e21_V_per_m2": -0.039, "asymmetry": 0.57, "Vzz_axis": "at 15° to its shortest bond (to F)", "isotope": "7Li", "quadrupole_coupling_size_MHz": 0.038, "highest_NQR_line_MHz": 0.02}, "Tl": {"Vzz_1e21_V_per_m2": 21.4, "asymmetry": 0.65}, "F1": {"Vzz_1e21_V_per_m2": 8.69, "asymmetry": 0.25}, "F2": {"Vzz_1e21_V_per_m2": 11.0, "asymmetry": 0.07}, "F3": {"Vzz_1e21_V_per_m2": 9.34, "asymmetry": 0.25}}}, "ground_state": {"method": "r²SCAN", "program": "dft", "energy_above_hull_meV_per_atom": 82, "magnetic_order": "none"}, "run_times": {"this_property": ["r²SCAN single point with electric field gradients (16 atoms, 180 k-points): 20 s on 4 vCPUs (Intel Xeon)."]}}